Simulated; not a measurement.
{"formula": "Tl2MnPuCl8", "space_group": "P-1", "property": "relaxed structure and formation energy", "method": {"name": "r²SCAN+U (U = 1.7 eV on Mn and 1 eV on Pu)", "program": "dft", "known_error": "On 18 oxides and halides of Np and Pu in our tests, each left out of the fit of its elements' energies, it missed measured formation enthalpies by 0.04 eV per atom on average, but, partly against estimated enthalpies, it put some halides 0.05 to 0.27 too low."}, "notes": ["A learned potential took the relaxation's first steps, and DFT finished it. No distortion of lower symmetry was looked for, except any that an order of spins or orbitals brings, so the crystal may be unstable against one.", "The values with spin–orbit coupling rest on a further run, with no atom moved and the spins started along c. All the others leave it out.", "The hull is built from a list of measured and predicted phases of these elements, in the same method. Most of those were relaxed by a learned potential and then loosely by DFT, which in a few left the potential's cell as it was.", "The energies of the metals with a U, and of O₂, F₂ and Cl₂, each have a shift that is fitted to measured formation enthalpies.", "The density takes Pu's mass number as 244.", "A label such as Cl1 counts that element's sites, in the structure's order.", "The formation energy is relative to hcp Tl, Mn's fitted energy, Pu's fitted energy and Cl₂'s fitted energy.", "Our list of phases has no other structure of this formula, so none was compared.", "The moments on plutonium are the spins alone, without the orbital moment, which opposes the spin and is usually as large or larger. The real moments on plutonium, and their order, may be quite different, or they may vanish.", "Plutonium has no stable isotope, so this crystal is radioactive.", "The formation energy isn't corrected for spin–orbit coupling.", "In our tests on five chlorides and bromides, the gap in r²SCAN with a U was up to 1.5 eV too narrow.", "r²SCAN+U can choose the wrong magnetic order, or give one to a crystal that really has none."], "caution": "Some of these results are doubtful; see the notes after them.", "structure": {"cell": {"a": 6.563, "b": 7.959, "c": 7.999, "alpha": 77.46, "beta": 71.17, "gamma": 74.02}, "sites": [["Tl", "2i", 0.3731, 0.8338, 0.3668], ["Mn", "1a", 0, 0, 0], ["Pu", "1c", 0, 0.5, 0], ["Cl", "2i", 0.1849, 0.0411, 0.6824], ["Cl", "2i", 0.215, 0.5224, 0.6669], ["Cl", "2i", 0.2477, 0.1797, 0.06], ["Cl", "2i", 0.253, 0.682, 0.0436]], "relaxed_in": "r²SCAN+U (U = 1.7 eV on Mn and 1 eV on Pu)", "before_relaxation": {"source": "a calculated one from the Alexandria database", "space_group": "P2/m", "cell": {"a": 6.634, "b": 8.175, "c": 7.089, "beta": 92.34}, "sites": [["Tl", "2i", 0, 0.2325, 0], ["Mn", "1g", 0.5, 0, 0.5], ["Pu", "1h", 0.5, 0.5, 0.5], ["Cl", "2m", 0.3102, 0, 0.2199], ["Cl", "2n", 0.2821, 0.5, 0.1843], ["Cl", "4o", 0.284, 0.2485, 0.6246]]}}, "values": {"formation_energy_eV_per_atom": -1.652, "energy_above_hull_meV_per_atom": 38, "band_gap_eV": 0.56, "gap_is_direct": true, "least_direct_gap_eV": 0.56, "density_g_per_cm3": 4.37, "volume_Å3_per_atom": 31.37, "magnetic_order": "ferromagnetic", "kind_of_order_is_decided_in_this_method": false, "net_moment_μB_per_formula_unit": 9.0, "band_gap_with_spin_orbit_eV": 0.65, "dimensions_of_bonding": 3, "is_polar": false, "nearest_neighbours_Å": {"Mn–Cl": 2.43, "Pu–Cl": 2.57, "Tl–Cl": 3.05}, "neighbours": {"Tl": "8 Cl at 3.05 to 3.65 Å", "Mn": "6 Cl (2 at 2.43, 2 at 2.64 and 2 at 2.65 Å) [MnCl₆ octahedron, angles 82 to 98°]", "Pu": "6 Cl (2 at 2.57, 2 at 2.63 and 2 at 2.66 Å) [PuCl₆ octahedron, angles 82 to 98°]", "Cl1": "1 Mn at 2.43 Å and 3 Tl (1 at 3.05, 1 at 3.20 and 1 at 3.65 Å)", "Cl2": "1 Pu at 2.57 Å and 2 Tl at 3.19 and 3.33 Å", "Cl3": "1 Mn at 2.65 Å, 1 Pu at 2.66 Å and 2 Tl at 3.38 and 3.52 Å", "Cl4": "1 Pu at 2.63 Å, 1 Mn at 2.64 Å and 1 Tl at 3.46 Å"}, "shortest_distances_of_other_pairs_Å": {"Mn–Pu": 3.98}, "lowest_mixture_of_other_formulas": [{"formula": "Tl2PuCl5", "space_group": "Pnma", "share_of_atoms": 0.5, "formation_energy_eV_per_atom": -1.865, "structure_is_from": "Alexandria"}, {"formula": "MnCl2", "space_group": "R-3m", "share_of_atoms": 0.25, "formation_energy_eV_per_atom": -1.637, "structure_is_from": "the Materials Project"}, {"formula": "TlCl3", "space_group": "C2/m", "share_of_atoms": 0.167, "formation_energy_eV_per_atom": -0.859, "structure_is_from": "the Materials Project"}, {"formula": "PuCl3", "space_group": "P6_3/m", "share_of_atoms": 0.083, "formation_energy_eV_per_atom": -2.461, "structure_is_from": "the Materials Project"}], "energy_above_that_mixture_meV_per_atom": 38}, "notes_on_the_results": {"notes": ["The crystal's relaxation moved far from the starting structure.", "The crystal's relaxation began in space group P2/m with 12 atoms in the primitive cell, and didn't keep that symmetry.", "Through its 8 Cl, Tl shares a face with 1 Mn, edges with 4 Tl, 1 Mn and 1 Pu, and corners with 2 Tl, 1 Mn and 3 Pu. Through its 6 Cl, Mn shares faces with 2 Tl, edges with 2 Tl and 2 Pu, and corners with 2 Tl. Through its 6 Cl, Pu shares edges with 2 Tl and 2 Mn, and corners with 6 Tl.", "The magnetic order is undecided, since the lowest states are too close to rank with confidence.", "The gap depends on the order: in r²SCAN+U and on the same k-points, another state, with opposed spins and no net moment, has a gap that is 0.09 eV wider.", "Occupations of the d and f shells' natural orbitals, out of 1 for each spin, with U = 1.7 eV on Mn and 1 eV on Pu: Mn, majority 1.00 × 4, 0.98 and minority 0.11, 0.07, 0.03 × 2, 0.01; Pu, majority 0.99 × 4, 0.21, 0.19, 0.11 and minority 0.12, 0.11, 0.08, 0.03 × 3, 0.00. These 5f orbitals are found without spin–orbit coupling, which would mix them, so the real states are combinations of them.", "The electrons with a U may settle in several states, and this is the lowest that a search found in this cell. The orbitals with a U have less symmetry than the starting structure, and the atoms were free to follow. An order of f orbitals can distort a crystal far more here than it really does.", "The band gap is direct, at the zone-boundary point k = (0, 0.5, 0.5). Both edges of the gap belong to the majority spin. Here k is in the reciprocal axes of the conventional cell.", "Spin–orbit coupling changes the gap by at most a third, and on average narrows the direct gaps by under a third of the least one, so the bands are taken not to be inverted by it."]}, "run_times": {"relaxation_and_ground_state": ["The learned potential PET-OMat, first guess at the structure, which DFT may not use (12 atoms): 11 s on 4 vCPUs (AMD EPYC).", "r²SCAN+U single point, 8 runs (12 atoms, spin-polarised): from 39 s (18 k-points, light settings) to 2.2 min (24 k-points) on 4 vCPUs (Intel Xeon), summing to 11 min.", "r²SCAN+U single point, 20 runs (spin-polarised): from 28 s to 7.0 min (both of those: 24 atoms, 24 k-points, light settings) on 16 vCPUs (Intel Xeon), summing to 35 min.", "r²SCAN+U search for the lowest filling of the orbitals, 3 runs (12 atoms, 8 k-points, spin-polarised, light settings): 44 s to 5.3 min each on 4 vCPUs (Intel Xeon), summing to 7.8 min.", "r²SCAN+U relaxation, unconverged (12 atoms, 48 k-points, spin-polarised, 30 steps): 20 min on 16 vCPUs (Intel Xeon).", "r²SCAN+U relaxation, 7 runs (spin-polarised): from 5.0 min (12 atoms, 60 k-points, 9 steps) to 20 min (24 atoms, 72 k-points, 3 steps) on 16 vCPUs (Intel Xeon), summing to 58 min.", "r²SCAN+U single point with band energies, 4 runs (12 atoms, spin-polarised): from 20 s (36 k-points, bands at 19 k-points) to 2.9 min (144 k-points, bands at 179 k-points) on 16 vCPUs (Intel Xeon), summing to 6.2 min.", "r²SCAN+U+SOC single point with band energies, 2 runs (12 atoms, 36 k-points): 5.3 min (bands at 19 k-points) and 17 min (with a search for the band edges over many further k-points) on 16 vCPUs (Intel Xeon).", "Together these used 39 vCPU-hours."]}}